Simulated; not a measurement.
{"formula": "LaCu6Au6", "space_group": "Immm", "property": "optical response and colour of a metal", "method": {"name": "r²SCAN", "program": "dft", "known_error": "In our tests on 21 metals, its reflectance near 633 nm missed the measured one by 4 percentage points in the median, but by 19 to 28 in copper, TiN and AuAl₂, and in an earlier test by 38 in VN."}, "notes": ["The spectrum is that of independent particles, without local fields or spin–orbit coupling. The free electrons' damping isn't calculated, but taken as 0.1 eV. The transitions between bands are smeared by 0.1 eV, and their lifetimes, which would smooth peaks and dips, are left out.", "A reflectance is a flat surface's at normal incidence, and the colour is that of its mirror reflection in daylight. They and ε are means over polarisations. The film is free-standing and has that mean ε, and the sunlight is AM1.5G. The sphere is far smaller than the wavelength, and a value for a range is a mean over photon energy.", "r²SCAN puts the filled d bands of Cu and Au too high, so any transitions from them begin too low, in a true metal by some tenths of an eV. r²SCAN misplaces the f levels of La, so the transitions from or to them are unreliable.", "The lowest plasmon is taken as the first energy at which ε₁ rises through zero with an ε₂ under 2, or under 5 if that zero is sharp."], "structure": {"cell": {"a": 5.177, "b": 8.98, "c": 8.969}, "sites": [["La", "2a", 0, 0, 0], ["Cu", "4j", 0.5, 0, 0.2361], ["Cu", "8k", 0.25, 0.25, 0.25], ["Au", "4g", 0, 0.3453, 0], ["Au", "4h", 0, 0.3041, 0.5], ["Au", "4i", 0, 0, 0.3387]], "relaxed_in": "r²SCAN", "starting_structure": "a calculated one from the Alexandria database"}, "values": {"unscreened_plasma_energy_of_free_electrons_eV": 4.76, "least_unscreened_plasma_energy_over_polarisations_eV": 3.92, "polarisation_of_plasmon_and_onset": "along c", "lowest_plasmon_eV": null, "interband_onset_eV": null, "reflectance_percent": {"450 nm": 51, "550 nm": 58, "633 nm": 67, "650 nm": 68}, "permittivity_at_633_nm": {"ε1": -10, "ε2": 14}, "interband_ε2": {"0.5 eV": 112, "0.75 eV": 80, "1 eV": 53, "1.25 eV": 29, "1.5 eV": 21, "2 eV": 13, "3 eV": 11, "5 eV": 5.3}, "plasmonic_quality_−ε1/ε2_at_633_nm": 0.71, "colour_CIELAB": {"L*": 82, "a*": 4, "b*": 8, "C*": 9}, "sunlight_absorbed_by_an_opaque_piece_percent": 31, "daylight_through_a_10_nm_film_percent": 32, "width_of_hyperbolic_range_eV": 0.0, "absorption_of_a_small_sphere_in_water_um2_per_um3": {"400 to 700 nm": 21, "700 to 1350 nm": 3.3}, "mean_interband_ε2_from_800_to_2500_nm": 55}, "ground_state": {"method": "r²SCAN", "program": "dft", "energy_above_hull_meV_per_atom": 21, "magnetic_order": "none"}, "notes_on_the_results": {"notes": ["The free electrons' plasma energy is 4.76 eV (3.9 along a, 4.9 along b and 5.4 along c). The plasmon is given for light polarised along c, where the crystal conducts best. That polarisation's ε₁ first rises through zero at 7.34 eV, but with an ε₂ of 2.9 that is too damped to count as a plasmon. With such a loss a zero counts only if its width is under a fifth of its energy, and this one's width is 4.46 eV. That polarisation has no plasmon up to 23 eV.", "For light polarised along c, the ε₂ of the transitions between bands is already over 1 at 0.3 eV, the lowest energy that is looked at, so no onset is given.", "At 633 nm, depending on the polarisation, it reflects 62% along a, 69% along b and 71% along c, a contrast of 9 points.", "The absorption of a small sphere of it in water has no strong, clear peak between 0.5 and 5 eV, but rises to 93 μm² per μm³ by 5 eV. The sphere's plasmon needs ε₁ near −3.5 and a small ε₂.", "From 7.35 eV to 8 eV, the highest that is looked at, ε₁ is negative for one polarisation and positive for another. But to count as hyperbolic it has to be larger in size than ε₂ in both, and no such range is 0.05 eV wide. Within that stretch it comes nearest at 7.72 eV, where ε is −0.71 + 2.9i along a, −0.12 + 2.9i along b and 0.60 + 3.0i along c."]}, "run_times": {"this_property": ["r²SCAN single point with independent-particle optics (13 atoms, 320 k-points, 80-point k-mesh for the optics, 196 bands, k·p interpolation between the k-points): 3.5 min on 4 vCPUs (Intel Xeon)."]}}